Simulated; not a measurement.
{"formula": "Y7ScO12", "space_group": "C2/c", "property": "core-level shift in X-ray photoemission", "of": {"line": "Y 3d", "reference": "yttrium, in space group 194"}, "method": {"name": "r²SCAN without spin–orbit coupling, with a core electron taken out of one atom in a supercell of 40 atoms, and the valence electrons relaxed (ΔSCF). Our own script subtracts the reference crystal's result", "program": "VASP 6.6.1, with our DFT code and pydefect 0.10.1 for a charged supercell's images", "known_error": "In our tests on 16 lines of oxides with a gap, 11 shifts were 0.4 to 1.5 eV above the measured ones, by 1.1 on average, and the others, which were Ti's and those of the narrow-gap Bi₂O₂Se, were up to 0.8 below them."}, "notes": ["The hole leaves the supercell charged. The screening part includes a correction of +0.65 eV for its periodic images, with the electrons' permittivity of 3.8 that our DFT code gives in r²SCAN.", "Counted from the valence band's top, as the known error's measurements of such crystals are too, a shift tells as much of that top as of the atom's charge. Counted from the Fermi level, as most spectra are, the line would lie higher by up to that top's real distance from the conduction band. The top is r²SCAN's, whose error differs between kinds of state, so a small shift between two crystals with unlike tops may be the functional's.", "The sites of Y are numbered as the structure lists them, and a value without a site is the mean over its atoms.", "A positive shift is a higher binding energy than the reference's. The initial-state part is from the level's depth in the ground state, and the screening part is positive where the hole is screened less well than in the reference. Satellites, vibrations and surfaces are left out.", "The level's depth is from the crystal's own cell, and the screening part from two runs of the supercell with the same settings, with the hole and without. There the hole's atom is a species of its own, and the others may have softer PAW files.", "The reference was calculated at its measured structure.", "The remaining notes are on the crystal's structure and ground state.", "The gap in r²SCAN is typically 20 to 30% too narrow, by our tests."], "structure": {"cell": {"a": 14.833, "b": 10.518, "c": 10.51, "beta": 134.84}, "sites": [["Y", "4a", 0, 0, 0], ["Y", "4e", 0, 0.2203, 0.25], ["Y", "4e", 0, 0.7117, 0.25], ["Y", "8f", 0.216, 0.2514, 0.7176], ["Y", "8f", 0.2461, 0.4981, 0.5302], ["Sc", "4b", 0, 0.5, 0], ["O", "8f", 0.0903, 0.3738, 0.4571], ["O", "8f", 0.1003, 0.1314, 0.7436], ["O", "8f", 0.1262, 0.364, 0.0338], ["O", "8f", 0.1314, 0.1403, 0.2296], ["O", "8f", 0.1356, 0.41, 0.7628], ["O", "8f", 0.1408, 0.1008, 0.5104]], "relaxed_in": "r²SCAN", "starting_structure": "an ordered model of a disordered alloy, made by putting other elements into a structure from the Materials Project or the Crystallography Open Database and relaxing it with the learned potential PET-OMat"}, "values": {"binding_energy_from_the_valence_band_top_eV": 154.5, "binding_energy_shift_eV": -1.3, "initial_state_part_eV": -3.74, "screening_part_eV": 2.44, "binding_energy_from_the_valence_band_top_by_site_eV": {"Y1": 154.7, "Y2": 154.48, "Y3": 154.46, "Y4": 154.47, "Y5": 154.47}, "binding_energy_shift_by_site_eV": {"Y1": -1.1, "Y2": -1.32, "Y3": -1.34, "Y4": -1.33, "Y5": -1.33}, "initial_state_part_by_site_eV": {"Y1": -3.55, "Y2": -3.76, "Y3": -3.78, "Y4": -3.77, "Y5": -3.77}, "screening_part_by_site_eV": {"Y1": 2.45, "Y2": 2.44, "Y3": 2.44, "Y4": 2.44, "Y5": 2.44}, "counted_from": "the valence band's top", "reference_counted_from": "the Fermi level"}, "ground_state": {"method": "r²SCAN", "program": "our DFT code", "energy_above_hull_meV_per_atom": 14, "magnetic_order": "none"}, "run_times": {"this_property": ["Our DFT code, r²SCAN DFPT permittivity and Born charges with their ground state (40 atoms, 24 k-points, further k-points of its own for the field's response): 37 s on 16 vCPUs (AMD EPYC).", "pydefect, image-charge correction: 2 s on 4 vCPUs (AMD EPYC).", "Its runs, timed or not, include those on its reference."]}}